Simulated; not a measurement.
{"formula": "Mg14CoNi", "space_group": "Amm2", "property": "magnetic ground state among collinear orders", "method": {"name": "r²SCAN", "program": "dft", "known_error": "On metals of V to Ni other than oxides and halides in our tests, it told rightly whether a magnet has a net moment or is an antiferromagnet in 82 of 96, made strong magnets' net moments 14% too large on average, and gave moments to 13 of 22 that have no magnetic order. Its competing phases and elements may have used any of our builds. Put on one zero, their energies agreed within 0.13 meV per atom in nine of ten, but about one magnetic run in fifty ended in another state."}, "notes": ["The moments are spins alone, and a site's is that within a sphere whose radius is about 0.4 of its atom's shortest bond.", "The polarisation is averaged over about 0.1 eV.", "Moments that are too large can reverse the polarisation's sign, as they do in iron.", "r²SCAN puts the magnetic metals Cr, Fe and Co too low in energy beside many of their compounds, so one that has been made can seem unstable, most of all where that element is among its competing phases.", "In our tests r²SCAN made most magnetic metals' net moments too large, a few by over half. A weak moment can be several times too large, and even a large one may not be real."], "caution": "Some of these results are doubtful; see the notes after them.", "structure": {"cell": {"a": 9.55, "b": 7.019, "c": 9.593}, "sites": [["Mg", "2a", 0, 0, 0], ["Mg", "2a", 0, 0, 0.4869], ["Mg", "4c", 0.2431, 0, 0.2446], ["Mg", "4c", 0.2637, 0, 0.7355], ["Mg", "4d", 0, 0.2345, 0.7436], ["Mg", "4e", 0.5, 0.2645, 0.7358], ["Mg", "8f", 0.2868, 0.2417, 0.9885], ["Co", "2b", 0.5, 0, 0.4897], ["Ni", "2b", 0.5, 0, -0.0328]], "relaxed_in": "r²SCAN", "starting_structure": "a calculated one from the Alexandria database"}, "values": {"magnetic_order": "ferromagnetic", "kind_of_order_is_decided_in_this_method": true, "net_moment_μB_per_formula_unit": 1.55, "magnetisation_T": 0.056, "site_moments_μB": {"Co": 1.77, "Ni": 0.1}, "spin_polarisation_at_fermi_level_percent": 1, "list_of_orders": [{"order": "spins opposed in half of the Co–Co pairs at 6.14 Å and none at 9.76 Å", "energy_meV_per_magnetic_atom": -1.8}, {"order": "parallel spins", "energy_meV_per_magnetic_atom": 0}, {"order": "spins opposed in half of the Co–Co pairs at 6.14 Å and half at 9.76 Å", "energy_meV_per_magnetic_atom": 4.7}, {"order": "spins opposed in half of the Co–Co pairs at 6.14 Å and all at 9.76 Å", "energy_meV_per_magnetic_atom": 6.0}, {"order": "spins opposed in all of the Co–Co pairs at 6.14 Å and none at 9.76 Å", "energy_meV_per_magnetic_atom": 10.9}]}, "ground_state": {"method": "r²SCAN", "program": "dft", "energy_above_hull_meV_per_atom": 91}, "notes_on_the_results": {"notes": ["By their coarse meshes of k-points, the list's energies can be several meV off.", "The crystal's relaxation moved far from the starting structure.", "Learned potentials relaxed some other structures of this formula and put them higher, and DFT didn't calculate them, so one may still be lower.", "This is the lowest state found from 12 collinear starts. The list's distances and energies, per Co, are from rougher runs with fewer k-points, on the structure to which parallel spins first relaxed. With the two compared states relaxed and with the full k-points, the best other state lies 42 meV per Co higher. The list leaves out further states, from +9.4 up."]}}